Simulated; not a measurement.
{"formula": "Ti6MoIr5", "space_group": "Cmmm", "property": "relaxed structure and formation energy", "method": {"name": "r²SCAN", "program": "dft", "known_error": "On alloys and other crystals with few anions or none in our tests, it missed measured formation enthalpies by 0.05 eV per atom and volumes by 1.5% on average. Its competing phases and elements may have used any of our builds. Put on one zero, their energies agreed within 0.13 meV per atom in nine of ten, but about one magnetic run in fifty ended in another state."}, "notes": ["A learned potential took the relaxation's first steps, and DFT finished it. No distortion of lower symmetry was looked for, except any that an order of spins or orbitals brings, so the crystal may be unstable against one.", "The values with spin–orbit coupling rest on a further run, with no atom moved. All the others leave it out.", "The hull is built from a list of measured and predicted phases of these elements, in the same method. Most of those were relaxed by a learned potential and then loosely by DFT, which in a few left the potential's cell as it was.", "In our tests the cohesive energies of 22 transition metals missed by 0.4 eV per atom on average, and a compound carries its elements' errors in proportion.", "The states at the Fermi level are averaged over about 0.1 eV.", "A label such as Ti1 counts that element's sites, in the structure's order.", "The formation energy is relative to ω-Ti (lower in r²SCAN than its usual form), bcc Mo and fcc Ir.", "Our list of phases has no other structure of this formula, so none was compared."], "structure": {"cell": {"a": 4.296, "b": 12.898, "c": 6.459}, "sites": [["Ti", "4k", 0, 0, 0.244], ["Ti", "8n", 0, 0.3338, 0.2466], ["Mo", "2b", 0.5, 0, 0], ["Ir", "2c", 0.5, 0, 0.5], ["Ir", "4i", 0, 0.1689, 0], ["Ir", "4j", 0, 0.1668, 0.5]], "relaxed_in": "r²SCAN", "before_relaxation": {"source": "a calculated one from the Alexandria database", "space_group": "Cmmm", "cell": {"a": 4.334, "b": 12.99, "c": 6.445}, "sites": [["Ti", "4k", 0, 0, 0.2449], ["Ti", "8n", 0, 0.3342, 0.2472], ["Mo", "2b", 0.5, 0, 0], ["Ir", "2c", 0.5, 0, 0.5], ["Ir", "4i", 0, 0.1686, 0], ["Ir", "4j", 0, 0.1669, 0.5]]}}, "values": {"formation_energy_eV_per_atom": -0.871, "energy_above_hull_meV_per_atom": 23, "cohesive_energy_eV_per_atom": 6.65, "band_gap_eV": 0.0, "states_at_fermi_level_per_eV_per_atom": 0.63, "unenhanced_sommerfeld_coefficient_mJ_per_K2_per_mol_of_atoms": 1.48, "density_g_per_cm3": 12.48, "volume_Å3_per_atom": 14.91, "magnetic_order": "none", "formation_energy_with_spin_orbit_eV_per_atom": -0.867, "band_gap_with_spin_orbit_eV": 0.0, "states_at_fermi_level_with_spin_orbit_per_eV_per_atom": 0.62, "dimensions_of_bonding": 3, "is_polar": false, "nearest_neighbours_Å": {"Ti–Ir": 2.66, "Ti–Mo": 2.66}, "neighbours": {"Ti1": "2 Mo at 2.66 Å, 6 Ir (2 at 2.69 and 4 at 2.71 Å) and 6 Ti (4 at 3.03, 1 at 3.15 and 1 at 3.31 Å)", "Ti2": "7 Ir at 2.66 to 2.71 Å, 1 Mo at 2.67 Å and 6 Ti at 3.03 to 3.27 Å", "Mo": "8 Ti (4 at 2.66 and 4 at 2.67 Å) and 6 Ir (4 at 3.06 and 2 at 3.23 Å)", "Ir1": "8 Ti (4 at 2.70 and 4 at 2.71 Å), 4 Ir at 3.04 Å and 2 Mo at 3.23 Å", "Ir2": "8 Ti (2 at 2.66, 4 at 2.67 and 2 at 2.69 Å), 2 Ir at 3.00 Å and 2 Mo at 3.06 Å", "Ir3": "8 Ti (4 at 2.70 and 4 at 2.71 Å) and 4 Ir at 3.04 Å"}, "lowest_mixture_of_other_formulas": [{"formula": "Ti4MoIr3", "space_group": "I4/mmm", "share_of_atoms": 0.667, "formation_energy_eV_per_atom": -0.863, "structure_is_from": "Alexandria"}, {"formula": "TiIr", "space_group": "Cmmm", "share_of_atoms": 0.333, "formation_energy_eV_per_atom": -0.957, "structure_is_from": "OQMD"}], "energy_above_that_mixture_meV_per_atom": 23}, "notes_on_the_results": {"notes": ["No lower state came from starting with parallel or opposed spins. The first, coarse run had moments, which died in the relaxation."]}, "run_times": {"relaxation_and_ground_state": ["The learned potential PET-MAD, first guess at the structure, which DFT may not use (12 atoms): 18 s on 4 vCPUs (AMD EPYC).", "r²SCAN single point, 10 runs (12 atoms): from 12 s (192 k-points, light settings) to 43 s (192 k-points, spin-polarised, light settings) on 4 vCPUs (AMD EPYC), summing to 4.8 min.", "r²SCAN single point (24 atoms, 96 k-points, spin-polarised, light settings): 19 s on 16 vCPUs (AMD EPYC).", "r²SCAN relaxation, 3 runs (12 atoms): from 19 s (480 k-points, 4 steps) to 30 s (192 k-points, spin-polarised, 8 steps) on 16 vCPUs (AMD EPYC), summing to 75 s.", "r²SCAN single point with band energies (12 atoms, 240 k-points, bands at 214 k-points): 14 s on 16 vCPUs (AMD EPYC).", "r²SCAN single point with density of states (12 atoms, 144 k-points, 1,152-point k-mesh for the density of states): 11 s on 16 vCPUs (AMD EPYC).", "r²SCAN+SOC single point with density of states (12 atoms, 144 k-points, 1,152-point k-mesh for the density of states): 42 s on 16 vCPUs (AMD EPYC).", "Together these used 63 vCPU-minutes."]}}